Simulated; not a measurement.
{"formula": "Rb5AuBr4", "space_group": "I4/mmm", "property": "Bader charges", "method": {"name": "r²SCAN+rVV10, with Bader's analysis of the density", "program": "our DFT code", "known_error": "In our tests on over 100 crystals, our DFT code's and VASP's mean charges of an element differed by 0.01 e in the median, and by about 0.3 e at most, in perchlorates, where our DFT code's match a calculation with all the electrons."}, "notes": ["A Bader charge is not an oxidation state: in a salt it's usually smaller, and in an alloy it also counts how the atoms share the space.", "Our own script averages the atoms' charges, and gives any maximum of the density on a bond between two like atoms of a non-metal or metalloid to those atoms.", "The values leave out spin–orbit coupling.", "The remaining notes are on the crystal's structure and ground state.", "In our tests on compounds of Rh, Ir, Pd, Pt or Au with oxygen or a halogen, the gap in r²SCAN+rVV10 was typically 30 to 50% narrower than HSE06's, which may itself be too wide."], "structure": {"cell": {"a": 4.842, "c": 34.247}, "sites": [["Rb", "2a", 0, 0, 0], ["Rb", "4e", 0, 0, 0.1999], ["Rb", "4e", 0, 0, 0.3997], ["Au", "2b", 0, 0, 0.5], ["Br", "4e", 0, 0, 0.0999], ["Br", "4e", 0, 0, 0.2999]], "relaxed_in": "r²SCAN+rVV10", "starting_structure": "a calculated one from the Alexandria database"}, "values": {"mean_charges_e": {"Rb": 0.83, "Au": -0.79, "Br": -0.84}, "mean_basin_volumes_Å3": {"Rb": 29.6, "Au": 52.2, "Br": 49.0}}, "ground_state": {"method": "r²SCAN+rVV10", "program": "our DFT code", "energy_above_hull_meV_per_atom": 27, "magnetic_order": "none"}, "run_times": {"this_property": ["Our DFT code, r²SCAN+rVV10 single point with Bader charges (10 atoms, 128 k-points): 27 s on 4 vCPUs (Intel Xeon)."]}}